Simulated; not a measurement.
{"formula": "Fe5AlSi4", "space_group": "P4/mmm", "property": "plasma frequency and Fermi velocity", "method": {"name": "r²SCAN", "program": "The DFT code and BoltzTraP2 26.3.1", "known_error": "In our tests on 28 metals, its plasma frequencies missed the measured ones by 13% in the median and were mostly too high, most of all in the magnets Fe and FeSn, at 1.7 and 2.6 times the measured."}, "notes": ["BoltzTraP2 interpolated the bands from 1224 irreducible k-points. The sums over the Fermi surface are at 300 K, without spin–orbit coupling. The plasma frequency is Drude's, unscreened. All electrons are taken to have one mean free path λ, which isn't calculated. Correlations that make electrons heavier are left out.", "The remaining notes are on the crystal's structure and ground state.", "r²SCAN puts the magnetic metals Cr, Fe and Co too low in energy beside many of their compounds, so one that has been made can seem unstable, most of all where that element is among its competing phases."], "values": {"plasma_frequency_eV": 4.02, "rms_fermi_velocity_1e5_m_per_s": 5.83, "resistivity_times_mean_free_path_1e-16_ohm_m2": 19.1, "lowest_plasma_frequency_eV": 3.2, "highest_plasma_frequency_eV": 4.38, "resistivity_times_mean_free_path_along_best_axis_1e-16_ohm_m2": 16.3, "resistivity_times_mean_free_path_along_worst_axis_1e-16_ohm_m2": 29.7}, "structure": {"cell": {"a": 2.743, "c": 13.763}, "sites": [["Fe", "1a", 0, 0, 0], ["Fe", "2g", 0, 0, 0.1958], ["Fe", "2g", 0, 0, 0.3905], ["Al", "1d", 0.5, 0.5, 0.5], ["Si", "2h", 0.5, 0.5, 0.0995], ["Si", "2h", 0.5, 0.5, 0.2997]], "relaxed_in": "r²SCAN", "starting_structure": "a calculated one from the Alexandria database"}, "ground_state": {"method": "r²SCAN", "program": "dft", "energy_above_hull_meV_per_atom": 18, "magnetic_order": "none"}, "notes_on_the_results": {"notes": ["The plasma frequency is 4.38 eV in the ab plane and 3.20 along c, with a root mean square of 4.02. On their own k-mesh, these sums have 0.19 states per eV and atom at the Fermi level.", "The resistivity times λ is 16.3 × 10⁻¹⁶ Ω m² in the ab plane and 29.7 along c, with a harmonic mean of 19.1."]}, "run_times": {"this_property": ["r²SCAN single point with band energies (10 atoms, 392 k-points, bands at 84 k-points): 13 s on 4 vCPUs (AMD EPYC).", "r²SCAN single point with band energies, 6 runs (10 atoms, 392 k-points): from 6 s (bands at 200 k-points) to 25 s (bands at 1,224 k-points) on 16 vCPUs (AMD EPYC), summing to 76 s.", "BoltzTraP2, band interpolation and Boltzmann transport, 4 runs (10 atoms): from 6 s (9 bands, 84 irreducible k-points) to 16 s (10 bands, 1,224 irreducible k-points) on 4 vCPUs (AMD EPYC), summing to 37 s.", "Together these used 24 vCPU-minutes."]}}